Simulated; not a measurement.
{"formula": "Sr3Ga2Ge2", "space_group": "C2/m", "property": "electric field gradients and quadrupole couplings", "method": {"name": "r²SCAN", "program": "dft", "known_error": "In our tests on 74 crystals, 83 quadrupole couplings of various elements lay typically 10% from the measured ones, and within 25% four times in five, though small ones can be far off."}, "notes": ["The gradients are for atoms at rest. Vzz is the tensor's principal value of largest size. A coupling is the size of eQVzz/h, for the isotope's tabulated quadrupole moment Q (Stone, IAEA, INDC(NDS)-0833, 2021). A site's number counts its element's sites in the structure's order."], "caution": "Some of these results are doubtful; see the notes after them.", "structure": {"cell": {"a": 11.64, "b": 4.543, "c": 8.184, "beta": 116.08}, "sites": [["Sr", "2a", 0, 0, 0], ["Sr", "4i", 0.1799, 0, 0.6307], ["Ga", "4i", 0.3079, 0, 0.0661], ["Ge", "4i", 0.4801, 0, 0.6551]], "relaxed_in": "r²SCAN", "starting_structure": "a calculated one from the Alexandria database"}, "values": {"sites": {"Sr1": {"Vzz_1e21_V_per_m2": 3.19, "asymmetry": 0.92, "isotope": "87Sr", "quadrupole_coupling_size_MHz": 23.5, "highest_NQR_line_MHz": 3.64}, "Sr2": {"Vzz_1e21_V_per_m2": -3.92, "asymmetry": 0.41, "isotope": "87Sr", "quadrupole_coupling_size_MHz": 28.9, "highest_NQR_line_MHz": 4.75}, "Ga": {"Vzz_1e21_V_per_m2": -1.95, "asymmetry": 0.35, "Vzz_axis": "at 21° to its shortest bond (to Ge)", "isotope": "69Ga", "quadrupole_coupling_size_MHz": 8.04, "highest_NQR_line_MHz": 4.1}, "Ge": {"Vzz_1e21_V_per_m2": 11.1, "asymmetry": 0.51, "isotope": "73Ge", "quadrupole_coupling_size_MHz": 52.7, "highest_NQR_line_MHz": 8.6}}}, "ground_state": {"method": "r²SCAN", "program": "dft", "energy_above_hull_meV_per_atom": 75, "magnetic_order": "none"}, "notes_on_the_results": {"notes": ["By Löwdin's projections, Ga's p orbital along the axis of Vzz holds 0.74 electrons, and the two across it 0.78 each on average. These counts move charge from anions to cations, so they compare only between sites with like neighbours, and to about 0.03 electron. In our tests an imbalance of under 0.2 electron followed the gradient poorly.", "At Sr1, Sr2 and Ge, a coarser mesh of k-points may change the gradient by up to a quarter, or by 0.04 × 10²¹ V/m² where it is small.", "Where the asymmetry is near 1, Vzz's sign and axis say little.", "The remaining notes are on the crystal's structure and ground state.", "The crystal lies 75 meV per atom above another structure of this formula, one built by analogy with a form of Sr₃Al₂Ge₂, in space group Immm."]}, "run_times": {"this_property": ["r²SCAN single point with electric field gradients, 2 runs (7 atoms): 12 s (980 k-points) and 25 s (2,112 k-points) on 16 vCPUs (AMD EPYC).", "r²SCAN single point (7 atoms, 480 k-points): 10 s on 16 vCPUs (AMD EPYC).", "Together these used 13 vCPU-minutes."]}}